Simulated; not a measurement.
{"material": "amorphous SiO₂/largely crystalline HfO₂ with an oxide layer of 75% Ac and 25% Pm", "family": "dipole layers between amorphous silica and largely crystalline hafnia", "design": {"dopant": "Ac", "codopant": "Pm", "share": 25}, "added_cations_1e14_per_cm2": {"Ac": 5.44, "Pm": 1.81}, "method": "Learned potentials made this structure. NEP89 quenched the two films, and PET-MAD relaxed them, and then, with every mass set to 25 u, melted the middle of the stack at 5000 K, held it at 3200 K for 4.5 ps, cooled it to 1400 K in 9 ps and then to 100 K, and relaxed it. r²SCAN in our DFT code at 500 eV (PAW, Γ point, dipole correction) then relaxed it for up to 12 steps, towards 0.12 eV/Å. Atoms tagged 0 stayed where the potentials put them, and those tagged 2 moved as one body. The undoped stacks' and crystalline oxides' values were calculated beforehand in our DFT code, with the same PAW files. A threshold shift is the vacuum step of a blank, which is the same stack with a layer of HfO₂, less this stack's. The learned potential is poor for open 4f shells, so it melted La in place of Pm, and only the DFT relaxation tells the two apart. There Pm is trivalent, with its 4f electrons held in the core, so their levels are left out of the gap.", "check_against_measurements": "This method missed its check: for six elements, differences between mean shifts were 0.32 V off, where 0.25 was allowed and predicting no change gives 0.44. That supports a large change's direction, and not its size. The other quantities are unchecked. No measured shift was compared for Ac. No measured shift was compared for Pm.", "limits": "There is no silicon channel, gate metal or fixed charge, and the layer was put at the interface by hand. The potentials have no explicit long-range electrostatics. PET-MAD's energies favour large dipoles more than r²SCAN's do, so it probably exaggerates differences between layers. The slab's free faces can set its gap. The melt's height is fixed by an assumed volume for each oxide, which the added thickness mostly repeats.", "note": "This is one small glass. Its step scatters from glass to glass by 0.6 to 1.2 V, depending on the layer, so only the mean of many is a prediction. A state's shares are as our DFT code divides it among the atoms, and another division would give other shares.", "caution": "Some of these results are doubtful; see the notes after them.", "zero_of_the_shifts": "The blank only adds HfO₂ to HfO₂, which should shift nothing, yet its vacuum step lies 0.26 ± 0.05 V from that of the stack with no layer, for an unknown cause. So the zero of these shifts is unsure by about that much, and those from the blank were mostly more negative than the measured ones.", "threshold_shift_of_all_cells_V": {"mean": -0.536, "standard_error": 0.059, "cells": 127, "mean_from_the_stack_with_no_layer": -0.267}, "r2SCAN": {"vacuum_step_hafnia_less_silica_eV": -0.775, "slab_gap_eV": 3.724, "highest_filled_state_shares": {"O": 0.96, "Si": 0.01, "Hf": 0.01, "Ac": 0.01, "Pm": 0.0}, "lowest_empty_state_shares": {"O": 0.54, "Si": 0.0, "Hf": 0.45, "Ac": 0.01, "Pm": 0.0}, "threshold_shift_V": -0.9, "largest_force_left_eV_per_angstrom": 0.071, "dopants": {"Ac": {"effective_coordination_number": 5.34, "oxygen_bond_angstrom": 2.517, "share_of_its_oxygens_on_Si": 0.47, "share_of_its_oxygens_on_Hf": 0.56}, "Pm": {"effective_coordination_number": 5.6, "oxygen_bond_angstrom": 2.364, "share_of_its_oxygens_on_Si": 0.36, "share_of_its_oxygens_on_Hf": 0.64}}, "Si_O_Si_bridges": 42, "oxygens_on_one_Si": 12, "O_O_bonds": 0}, "structure_from_the_learned_potentials": {"cell_angstrom": [10.5, 10.5, 30.0], "elements": "O O O Si O O O Si Si Si O O O O Si O O O O O O O O O O Si Si O O O Si Si O Si O O Si O O O Si Si Si O Si O O Si O O O O O O O O Si O Si O O Si Si O Si O Si Si O Si O O O Hf O O Hf O O Hf O O O Hf O O Hf Hf Hf O O Hf Hf O O O Hf Hf O O O O O O O Hf O Hf Hf Hf O O O O O O O Hf O O Hf O O Hf O Hf O O O Hf Hf O Hf O O O O O O O O Hf Hf O O Ac Ac O Ac O O O Ac O Pm Ac Pm O O Ac O O O O", "tags": "10011101101011011000001010011010111000100000101001110010001011000011011122122111111212222111221121222212211112121222111122112111111121211222212111111111111111111111", "positions_angstrom": [[5.021, 2.823, 12.691], [8.244, 7.063, 5.189], [1.873, 1.411, 7.008], [2.362, 3.06, 11.091], [2.035, 4.158, 12.276], [3.645, 6.305, 12.484], [1.326, 9.439, 7.278], [7.41, 5.208, 11.343], [10.123, 2.818, 9.569], [7.905, 9.722, 8.485], [8.798, 10.305, 11.965], [9.821, 8.393, 6.467], [6.672, 8.846, 12.101], [10.074, 0.128, 15.038], [4.308, 3.884, 6.398], [3.113, 9.55, 12.194], [5.872, 2.922, 10.032], [9.495, 9.501, 8.814], [7.973, 9.884, 5.274], [5.726, 4.216, 5.674], [7.394, 2.097, 5.542], [3.8, 10.243, 7.503], [9.356, 1.76, 10.5], [7.485, 3.846, 7.591], [7.402, 5.555, 9.69], [7.238, 3.66, 5.978], [0.405, 1.994, 6.758], [1.104, 3.055, 10.11], [8.743, 5.826, 11.999], [1.698, 5.361, 7.744], [5.028, 6.031, 13.325], [2.68, 9.256, 8.125], [3.557, 3.898, 10.418], [2.309, 10.431, 11.178], [0.671, 10.397, 11.441], [7.784, 0.582, 7.604], [1.443, 4.853, 6.214], [3.001, 4.612, 5.703], [2.696, 1.526, 11.46], [8.394, 4.509, 5.199], [8.338, 4.94, 8.449], [3.43, 1.327, 7.398], [1.965, 6.646, 8.684], [0.536, 7.417, 8.74], [7.25, 10.135, 11.424], [4.382, 4.26, 8.002], [9.455, 4.258, 9.417], [0.031, 8.687, 7.87], [7.431, 8.528, 7.446], [2.422, 9.809, 9.652], [7.124, 9.879, 9.833], [9.703, 5.799, 21.093], [0.649, 3.451, 6.121], [0.347, 5.81, 5.41], [6.503, 1.013, 11.801], [4.195, 2.248, 6.31], [9.213, 5.822, 5.726], [9.158, 5.789, 7.352], [6.174, 2.611, 11.627], [9.852, 1.128, 5.878], [0.981, 6.41, 12.591], [8.996, 9.375, 14.996], [8.248, 0.815, 6.05], [3.086, 7.684, 8.065], [8.273, 8.459, 6.031], [10.147, 2.132, 8.153], [2.27, 5.814, 11.85], [4.501, 3.282, 9.284], [3.798, 1.894, 8.87], [9.954, 0.962, 11.787], [8.924, 8.948, 16.566], [6.083, 5.737, 12.108], [9.171, 1.075, 22.535], [5.248, 9.912, 23.236], [0.564, 2.201, 20.903], [3.974, 2.769, 24.433], [5.447, 6.232, 22.923], [4.751, 6.038, 20.62], [9.481, 7.975, 22.169], [3.142, 5.014, 20.635], [5.454, 9.364, 17.116], [9.216, 1.818, 17.248], [1.341, 2.246, 18.081], [2.867, 7.795, 24.18], [1.158, 3.245, 15.532], [1.079, 4.445, 22.74], [5.341, 2.699, 22.893], [7.801, 1.032, 24.071], [0.41, 6.441, 22.723], [8.742, 3.701, 22.172], [7.268, 8.93, 19.478], [5.491, 9.655, 19.162], [2.627, 4.448, 24.042], [3.428, 9.75, 24.628], [3.488, 2.985, 20.055], [7.272, 6.784, 21.817], [0.009, 2.643, 23.0], [2.074, 1.488, 19.804], [6.047, 8.18, 23.725], [6.896, 6.02, 24.42], [3.834, 4.352, 22.397], [6.362, 4.418, 22.516], [1.472, 10.166, 17.335], [8.761, 9.553, 24.033], [1.173, 8.39, 23.27], [8.542, 3.672, 17.098], [8.927, 3.821, 19.329], [0.678, 1.251, 16.283], [3.08, 8.452, 20.694], [8.022, 7.654, 23.594], [8.465, 3.869, 15.188], [9.17, 2.702, 24.553], [10.335, 7.452, 18.933], [1.496, 2.778, 24.605], [1.598, 6.203, 24.484], [1.151, 0.786, 23.065], [1.698, 4.893, 19.13], [3.504, 10.344, 16.702], [2.333, 6.025, 16.554], [1.97, 6.65, 21.185], [10.259, 9.882, 22.472], [3.901, 7.822, 22.522], [1.991, 10.075, 20.562], [5.148, 2.614, 18.69], [6.185, 0.089, 24.811], [1.889, 4.177, 17.188], [4.853, 9.517, 21.057], [7.982, 6.172, 19.217], [6.323, 3.34, 20.193], [10.269, 5.446, 19.213], [7.625, 4.861, 20.701], [3.224, 8.616, 15.762], [7.933, 4.346, 23.918], [10.304, 2.024, 12.89], [6.464, 0.971, 22.506], [10.219, 4.977, 17.229], [6.614, 3.159, 17.358], [6.695, 2.784, 24.401], [9.326, 6.078, 23.93], [3.851, 0.973, 22.557], [4.052, 6.06, 24.442], [8.74, 7.875, 20.182], [2.727, 1.168, 24.204], [3.802, 8.309, 18.867], [2.205, 6.208, 10.24], [10.074, 4.216, 13.637], [9.84, 7.906, 11.867], [5.017, 0.926, 15.545], [4.562, 6.839, 16.56], [7.487, 3.605, 11.783], [9.615, 9.84, 20.572], [4.748, 5.001, 14.542], [5.002, 9.576, 13.626], [9.696, 8.157, 14.167], [3.921, 2.844, 14.704], [8.628, 1.494, 20.066], [7.131, 0.554, 16.52], [2.486, 1.008, 15.391], [3.846, 3.624, 17.273], [0.69, 7.958, 16.671], [6.447, 0.96, 18.876], [3.921, 0.816, 18.565], [7.52, 9.898, 14.558], [5.378, 7.347, 14.216]]}, "structure_after_r2SCAN": {"cell_angstrom": [10.5, 10.5, 30.0], "elements": "O O O Si O O O Si Si Si O O O O Si O O O O O O O O O O Si Si O O O Si Si O Si O O Si O O O Si Si Si O Si O O Si O O O O O O O O Si O Si O O Si Si O Si O Si Si O Si O O O Hf O O Hf O O Hf O O O Hf O O Hf Hf Hf O O Hf Hf O O O Hf Hf O O O O O O O Hf O Hf Hf Hf O O O O O O O Hf O O Hf O O Hf O Hf O O O Hf Hf O Hf O O O O O O O O Hf Hf O O Ac Ac O Ac O O O Ac O Pm Ac Pm O O Ac O O O O", "tags": "10011101101011011000001010011010111000100000101001110010001011000011011122122111111212222111221121222212211112121222111122112111111121211222212111111111111111111111", "positions_angstrom": [[5.005, 2.836, 12.71], [8.244, 7.063, 5.189], [1.873, 1.411, 7.008], [2.363, 3.116, 11.09], [2.027, 4.232, 12.249], [3.649, 6.384, 12.435], [1.326, 9.439, 7.278], [7.394, 5.256, 11.322], [10.158, 2.849, 9.558], [7.905, 9.722, 8.485], [8.834, 10.403, 11.968], [9.821, 8.393, 6.467], [6.796, 8.876, 12.108], [10.158, 0.16, 14.934], [4.308, 3.884, 6.398], [3.18, 9.606, 12.134], [5.868, 2.927, 10.032], [9.495, 9.501, 8.814], [7.973, 9.884, 5.274], [5.726, 4.216, 5.674], [7.394, 2.097, 5.542], [3.8, 10.243, 7.503], [9.411, 1.808, 10.508], [7.485, 3.846, 7.591], [7.384, 5.564, 9.656], [7.238, 3.66, 5.978], [0.405, 1.994, 6.758], [1.146, 3.129, 10.048], [8.74, 5.89, 11.916], [1.698, 5.361, 7.744], [5.022, 6.134, 13.294], [2.68, 9.256, 8.125], [3.573, 3.93, 10.415], [2.329, 10.474, 11.153], [0.699, 10.42, 11.437], [7.784, 0.582, 7.604], [1.443, 4.853, 6.214], [3.001, 4.612, 5.703], [2.687, 1.574, 11.409], [8.394, 4.509, 5.199], [8.338, 4.94, 8.449], [3.43, 1.327, 7.398], [1.965, 6.646, 8.684], [0.536, 7.417, 8.74], [7.296, 10.197, 11.43], [4.382, 4.26, 8.002], [9.469, 4.276, 9.394], [0.031, 8.687, 7.87], [7.431, 8.528, 7.446], [2.408, 9.844, 9.626], [7.142, 9.921, 9.834], [9.492, 6.027, 20.927], [0.649, 3.451, 6.121], [0.347, 5.81, 5.41], [6.514, 1.056, 11.774], [4.195, 2.248, 6.31], [9.213, 5.822, 5.726], [9.158, 5.789, 7.352], [6.162, 2.651, 11.641], [9.852, 1.128, 5.878], [0.982, 6.495, 12.603], [8.885, 9.607, 14.95], [8.248, 0.815, 6.05], [3.086, 7.684, 8.065], [8.273, 8.459, 6.031], [10.147, 2.132, 8.153], [2.259, 5.885, 11.853], [4.499, 3.284, 9.292], [3.798, 1.894, 8.87], [10.02, 1.022, 11.798], [8.68, 9.326, 16.542], [6.082, 5.805, 12.088], [8.938, 1.281, 22.402], [5.015, 10.118, 23.103], [0.398, 2.423, 20.793], [3.741, 2.975, 24.3], [5.214, 6.438, 22.79], [4.558, 6.212, 20.49], [9.253, 8.185, 22.037], [2.934, 5.209, 20.499], [5.361, 9.493, 17.052], [9.071, 1.952, 17.032], [1.188, 2.439, 17.966], [2.634, 8.001, 24.047], [1.062, 3.421, 15.42], [0.846, 4.651, 22.607], [5.108, 2.905, 22.76], [7.568, 1.238, 23.938], [0.177, 6.647, 22.59], [8.519, 3.921, 22.036], [7.077, 9.148, 19.467], [5.308, 9.839, 19.077], [2.394, 4.654, 23.91], [3.195, 9.956, 24.495], [3.32, 3.183, 19.937], [7.051, 6.968, 21.711], [-0.224, 2.849, 22.867], [1.905, 1.697, 19.685], [5.813, 8.386, 23.592], [6.663, 6.226, 24.288], [3.6, 4.558, 22.264], [6.128, 4.624, 22.383], [1.403, 10.374, 17.226], [8.528, 9.759, 23.9], [0.94, 8.596, 23.137], [8.386, 3.796, 16.918], [8.705, 4.041, 19.164], [0.618, 1.432, 16.151], [2.86, 8.658, 20.553], [7.789, 7.86, 23.462], [8.295, 4.077, 15.038], [8.937, 2.908, 24.42], [10.146, 7.64, 18.757], [1.263, 2.984, 24.472], [1.364, 6.409, 24.351], [0.918, 0.992, 22.932], [1.495, 5.078, 19.01], [3.409, 10.509, 16.604], [2.2, 6.217, 16.465], [1.767, 6.848, 21.075], [10.025, 10.088, 22.339], [3.668, 8.028, 22.389], [1.792, 10.279, 20.434], [4.991, 2.776, 18.548], [5.952, 0.295, 24.678], [1.735, 4.376, 17.063], [4.624, 9.716, 20.954], [7.766, 6.402, 19.076], [6.136, 3.543, 20.042], [10.066, 5.636, 19.036], [7.406, 5.092, 20.546], [3.135, 8.814, 15.626], [7.7, 4.552, 23.785], [10.422, 2.09, 12.871], [6.231, 1.177, 22.374], [10.069, 5.114, 17.078], [6.469, 3.231, 17.195], [6.462, 2.99, 24.268], [9.093, 6.284, 23.798], [3.618, 1.179, 22.424], [3.819, 6.266, 24.309], [8.595, 8.086, 20.031], [2.493, 1.374, 24.071], [3.596, 8.517, 18.74], [2.198, 6.225, 10.232], [10.031, 4.326, 13.563], [9.786, 8.016, 11.917], [4.985, 1.072, 15.528], [4.472, 7.004, 16.465], [7.466, 3.657, 11.77], [9.449, 10.047, 20.44], [4.716, 5.112, 14.508], [5.046, 9.735, 13.601], [9.508, 8.267, 14.237], [3.994, 2.967, 14.759], [8.417, 1.718, 19.952], [7.031, 0.641, 16.53], [2.462, 1.247, 15.311], [3.708, 3.791, 17.137], [0.609, 8.19, 16.494], [6.284, 1.123, 18.782], [3.77, 0.993, 18.481], [7.494, 10.272, 14.454], [5.375, 7.462, 14.158]]}, "notes_on_the_results": {"known_limit": "Where our DFT code holds a lanthanide's 4f shell in the core, it uses pslibrary's PAW files with an added f projector. That projector was set by agreement with VASP, so a repeat in VASP isn't wholly independent. "}, "run_times": ["melt and quench of 2 cells with the learned potential PET-MAD, 64 runs (164 atoms): 2,032 to 6,404 s each on 4 vCPUs (AMD EPYC, Intel Xeon).", "r²SCAN relaxation in our DFT code, 127 runs (164 atoms): 385 to 2,608 s each on 16 vCPUs (AMD EPYC, Intel Xeon).", "HSE06 single point in our DFT code, 4 runs (164 atoms): 927 to 1,540 s each on 16 vCPUs (AMD EPYC)."]}